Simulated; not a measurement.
{"formula": "Ca4IrGa3", "space_group": "Pmm2", "property": "orbital make-up of the electronic states", "method": {"name": "r²SCAN, with Löwdin's projections of the states", "program": "our DFT code", "known_error": "In our tests on 61 crystals, our DFT code and VASP agreed within 0.05 eV on a centre and 1 point on a share nine times in ten, but another choice of orbitals often changes a share by 10 to 60% of itself, and typically moves a centre by 0.1 eV, or by 0.3 for an early metal's d and 0.7 for a metal's p."}, "notes": ["Our DFT code projects the states on free atoms' orbitals, made orthogonal by Löwdin's method, and our own script averages over energy, so counts and shares are approximate.", "A shell's centre is the mean energy of the middle 80% of its filled states, over all its element's atoms, and its marks are the means around their 10% and 90% points. Its count includes its share of the bonds, so a formally empty shell has one too.", "Energies are from the Fermi level, and states are counted down to −12 eV, or −17 for Ga 4s and Ga 4p. A shell may have gaps between its marks, so its centre is a mean and needn't be a level. Weight in a distant band can pull a mark far out, and the centre too.", "Densities of states are of both spins, and are converged to about 5%, except beside narrow peaks and in dips. Those at the Fermi level are averaged over about 0.1 eV, so beside a steep edge they take in its tail.", "The rest of the states lies in shells that aren't named, such as most elements' outer s, or in no orbital, as between the atoms. Most metals' empty p shells aren't projected on, so their neighbours' counts and shares take in part of that weight.", "The empty d shell of Ca is projected on for the shares, and not for the counts.", "The d shell of Ca is wide enough to take in part of the neighbours' states, so its weight at the Fermi level can be too high.", "These states are calculated without spin–orbit coupling, which would split Ir 5d."], "values": {"filled_shells": {"Ir 5d": {"electrons_per_atom": 8.5, "centre_eV": -2.16, "lower_mark_eV": -3.2, "upper_mark_eV": -1.2}, "Ga 4s": {"electrons_per_atom": 1.4, "centre_eV": -6.18, "lower_mark_eV": -7.9, "upper_mark_eV": -2.5}, "Ga 4p": {"electrons_per_atom": 2.8, "centre_eV": -1.87, "lower_mark_eV": -4.8, "upper_mark_eV": -0.3}}, "states_at_the_fermi_level_per_eV_per_atom": 0.55, "mean_states_per_eV_per_atom_in_ranges_from_the_fermi_level": {"−1.5 to 0 eV": 0.59, "−0.3 to 0 eV": 0.55, "0 to 0.3 eV": 0.54, "0 to 1.5 eV": 0.58}, "shares_at_the_fermi_level_percent": {"Ga 4p": 48, "Ca 3d": 29, "Ir 5d": 10, "Ga 4s": 2, "the rest": 10}, "states_at_the_fermi_level_per_eV_per_atom_of_its_element": {"Ca 3d": 0.32, "Ir 5d": 0.44, "Ga 4s": 0.029, "Ga 4p": 0.71}}, "structure": {"cell": {"a": 4.306, "b": 4.272, "c": 10.95}, "sites": [["Ca", "1a", 0, 0, 0], ["Ca", "1b", 0, 0.5, 0.2996], ["Ca", "1c", 0.5, 0, 0.5254], ["Ca", "1d", 0.5, 0.5, 0.7992], ["Ir", "1a", 0, 0, 0.7116], ["Ga", "1b", 0, 0.5, 0.6012], ["Ga", "1c", 0.5, 0, 0.222], ["Ga", "1d", 0.5, 0.5, 0.0899]], "relaxed_in": "r²SCAN", "starting_structure": "a calculated one from the Alexandria database"}, "ground_state": {"method": "r²SCAN", "program": "our DFT code", "energy_above_hull_meV_per_atom": 37, "magnetic_order": "none"}, "notes_on_the_results": {"notes": ["Within 1.5 eV of the Fermi level the density of states, per eV and atom and averaged over about 0.1 eV, is highest (0.79) at the lower end of that range. Within 1.5 eV of the Fermi level it is lowest (0.43) at −1.00 eV."]}, "run_times": {"this_property": ["Our DFT code, r²SCAN single point with density of states, 2 runs (8 atoms, 256 k-points, 1,350-point k-mesh for the density of states): 34 to 42 s each on 16 vCPUs (AMD EPYC).", "Of these, the runs added for the analysis of the shells (methods run: r²SCAN) used 11 vCPU-minutes.", "Of these, the runs added for the analysis of the Fermi level (methods run: r²SCAN) used 9.1 vCPU-minutes.", "A calculation may also rest on runs that weren't added for it."]}}